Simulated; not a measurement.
{"formula": "Ba2Mg12Ag5", "space_group": "R-3m", "property": "Bader charges", "method": {"name": "r²SCAN, with Bader's analysis of the density", "program": "our DFT code", "known_error": "In our tests on over 100 crystals, our DFT code's and VASP's mean charges of an element differed by 0.01 e in the median, and by about 0.3 e at most, in perchlorates, where our DFT code's match a calculation with all the electrons."}, "notes": ["Sites are numbered by element in the order of the structure's list, and are given only where an element's atoms differ by 0.05 e or more.", "A Bader charge is not an oxidation state: in a salt it's usually smaller, and in an alloy it also counts how the atoms share the space.", "Our own script averages the atoms' charges, and gives any maximum of the density on a bond between two like atoms of a non-metal or metalloid to those atoms.", "Electrons between the atoms, as in an electride, count as an atom's unless the density has a maximum there."], "values": {"mean_charges_e": {"Ba": 1.02, "Mg": 0.94, "Ag": -2.66}, "charges_of_unlike_sites_e": {"Ag1": -1.12, "Ag2": -3.69}, "mean_basin_volumes_Å3": {"Ba": 31.7, "Mg": 14.0, "Ag": 44.1}}, "structure": {"cell": {"a": 10.292, "c": 14.775}, "sites": [["Ba", "6c", 0, 0, 0.3559], ["Mg", "18f", 0.2846, 0, 0], ["Mg", "18h", 0.1478, 0.8522, 0.1843], ["Ag", "6c", 0, 0, 0.0972], ["Ag", "9d", 0.5, 0, 0.5]], "relaxed_in": "r²SCAN", "starting_structure": "a calculated one from the Alexandria database"}, "ground_state": {"method": "r²SCAN", "program": "our DFT code", "energy_above_hull_meV_per_atom": 45, "magnetic_order": "none"}, "run_times": {"this_property": ["Our DFT code, r²SCAN single point with Bader charges (19 atoms, 200 k-points): 21 s on 16 vCPUs (AMD EPYC)."]}}